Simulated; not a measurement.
{"property": "capture of carriers at a defect's level", "host": "silicon", "formula": "Si", "space_group": "Fd-3m", "defect": "an interstitial Ge", "symbol": "Ge_i", "level": "(+1/0)", "method": "Every value is calculated by DFT, and not measured, in our plane-wave PAW DFT code. Each is under its method's name: the screened hybrid HSE06; DD-r²SCAN, which is r²SCAN with a share of 1/ε∞ = 0.089 of unscreened exact exchange; the middle-range hybrid HISS; or plain r²SCAN, whose gap is too narrow. The cell has 216 sites, on r²SCAN's lattice, with a shifted 2×2×2 k-mesh and smooth cutoffs centred on 300 eV (HSE06 and HISS) and 360 eV (DD-r²SCAN and r²SCAN). Each charge's start came from a search of many sites, shapes and spins in r²SCAN and HSE06. HSE06 relaxed those starts. To find two states that a downhill path joins, one charge's structure is then given the other charge and relaxed. Each method relaxed both states at those spins, and followed each along the line through the minima, with closed shells kept unpolarised. Lower electronic states were searched for at both minima's structures, and not at the other points. The points take a looser SCF tolerance than the default, which moved a test's energy by under 0.2 meV. Where the carrier leaves its orbital on the defect, the difference of the two curves is extended as a straight line. Levels have Kumagai and Oba's correction (Phys. Rev. B 89, 195205), and count from that method's own band edges. Cross-sections follow Alkauskas, Yan and Van de Walle (Phys. Rev. B 90, 075202), on each method's anharmonic curves. All take HSE06's electron–phonon coupling with the bands within 26 meV of the edge, uncorrected for the cell's charge, and a point charge's Sommerfeld factor at HSE06's harmonic mean mass. That analysis is by our own code. There is no spin–orbit coupling, dispersion term, vibrational entropy or narrowing of the gap by vibrations.", "lab_check": {"result": "This kind missed most of the marks that were set before it was compared with measurements. Only its levels passed. The figures are HSE06's, mostly for Si, Ge and GaN, and no gate oxide or silicon nitride was checked.", "levels": "Passed in HSE06 and DD-r²SCAN, and missed in the other two. 55 of 57 were found, and missed by 0.13 eV on average (10% of the gap), and by up to 0.67. DD-r²SCAN's missed by 0.13, HISS's by 0.18 and r²SCAN's by 0.28. Differences within a host missed by 0.14 eV, which is 90% of their mean size, though those over 0.2 eV had the right sign in 93% of pairs. The only three in oxides (Ga₂O₃ and ZnO) were all about 0.4 eV too shallow (34 to 71% of their depth). HSE06's gaps of GaN and AlN are 8% too narrow, and the other hybrids' 5 to 16% too wide. Oxides' gaps may be further off.", "relaxation_energies": "Missed. 20 were too large by 0.17 eV on average (53% of the measured mean), as an offset and not a factor, and the other hybrids' were larger still. In GaN about 0.07 eV of that comes from how the measured ones are defined. Changes within a host were good to 28%, and those over 0.1 eV had the right sign in 96% of pairs. Ten phonon energies were 37% too low, largely as they leave out the ions beyond the cell.", "light": "Missed. All 16 energies were too low, by 0.45 eV on average (17%; DD-r²SCAN's missed by 12% and HISS's by 11%) and by up to 1.3 in ZnO, though changes over 0.2 eV within a host all had the right sign. Ten widths in GaN were within 11% on average, but their order was unreliable.", "cross_sections": "Missed badly. 30 of 44 got a value. The 16 that release under three times their relaxation energy were off by a median factor of 10, and by up to 10⁵. The other 14 were off by a median factor of about 6,000, and by up to 10¹⁰ or more, nearly all too low, as were all 7 at attractive centres.", "barriers": "Missed. The cross-sections' own had a value for only 11, which missed by 0.02 eV on average, or as much as their size. Of the 16 classical barriers on the curves, 8 were under 0.1 eV, and the rest were 0.12 to 2.3 eV. So a high barrier or a small cross-section here doesn't show that the real capture is slow."}, "known_error": "A random sample, of 69 levels of 25 defects, was repeated in HSE06 in a cell about twice as large, at one k-point. In gaps over 2 eV the levels moved by 0.3% of the gap on average, the relaxation energies by 1.5% of their mean and the barriers by 5% of theirs. In narrower gaps those were 1.3%, 7% and 27%, the last mostly in a few cases. Cross-sections typically moved under twofold, but at worst by over 10⁵ (in Ge). By the later, fuller set of those repeats, about one in nine distances between the minima, and one in seven Huang–Rhys factors, moved by 10% or more. Searching 26 crossings in all coordinates changed their barriers by about 20% of their mean, and lowered 5 by over 0.1 eV. In a small cell, VASP's HSE06 repeated 172 sums of the two relaxation energies to 0.3% of their mean in the wider gaps, and to 0.5% in the narrower. In one more it ended in another electronic state, and was 55% higher. A barrier that rests on an extended curve is rough. Searching 47 defects again, with three times the random moves, found a state that was over 0.1 eV lower at 5 of their 154 stable charges (3%), all in oxides.", "definitions": "Q is the mass-weighted distance along the straight line from the higher charge's minimum (x = 0) to the lower's (x = 1). A charge's relaxation energy is its energy at the other's structure above its own minimum. Its phonon energy is from the cell's curvature along Q about that minimum, and its Huang–Rhys factor counts the phonons in its relaxation. A barrier on the curves is the least classical energy at which the two states meet, with the carrier at its band's edge. Tunnelling or a crossing off the line can make a real activation energy far lower, and a repulsive centre's field adds to it. Marcus's is (released − λ)²/4λ, for the mean relaxation energy λ, where the two are within twofold. A capture is inverted if it releases more than the final charge's relaxation energy. Light's energies are vertical ones, between the level and that band's edge. They're given where they lie in the gap and both charges keep the carrier on the defect, and don't show that it glows. A width is at half height, for a Gaussian. It takes one vibration along the line for all those in the cell, and so is narrower than they would give wherever soft and stiff ones both take part. A cross-section is for direct capture by many phonons alone, into one final structure, and is the coefficient over √(3kT/m), with the density-of-states mass. It leaves out capture through excited or hydrogen-like states, other vibrations, Auger capture and light, so a real one can be far larger. The carrier is taken to be in its band, though many oxides trap holes by themselves. A host's atom between the sites, with an empty site beside it, has sometimes just swung aside by about 1 Å, with its bonds whole. A small v is a vacancy.", "notes_with_values_in_HSE06_unless_they_name_another_method": ["Some of these results are doubtful; see the notes after them."], "band_gap_eV": {"HSE06": 1.14, "DD-r²SCAN": 1.15, "HISS": 1.42, "r²SCAN": 0.77}, "level_above_valence_band_eV": {"HSE06": 0.86, "DD-r²SCAN": 0.78, "HISS": 1.02, "r²SCAN": 0.57}, "distance_between_the_minima_u½Å": {"HSE06": 5.05, "DD-r²SCAN": 6.92, "HISS": 6.65, "r²SCAN": 6.24}, "longest_move_of_an_atom_Å": {"HSE06": 0.57, "DD-r²SCAN": 0.78, "HISS": 0.75, "r²SCAN": 0.71}, "states": [{"charge": 1, "net_spin_μB": 1, "structure_in_HSE06": "One Ge lies between the sites, with 10 Si at 2.47 to 2.99 Å.", "relaxation_energy_eV": {"HSE06": 0.36, "DD-r²SCAN": 0.49, "HISS": 0.51, "r²SCAN": 0.42}, "phonon_energy_meV": {"HSE06": 11, "DD-r²SCAN": 12, "HISS": 13, "r²SCAN": 11}, "Huang_Rhys_factor": {"HSE06": 31.0, "DD-r²SCAN": 39.0, "HISS": 39.0, "r²SCAN": 36.0}}, {"charge": 0, "net_spin_μB": 0, "structure_in_HSE06": "One Ge lies between the sites, with 6 Si at 2.43 to 2.44 Å.", "relaxation_is_a_rough_one_from_an_extended_curve_in": "HSE06, DD-r²SCAN and r²SCAN", "relaxation_energy_eV": {"HSE06": 0.19, "DD-r²SCAN": 0.22, "HISS": 0.24, "r²SCAN": 0.2}, "phonon_energy_meV": {"HSE06": 9, "DD-r²SCAN": 8, "HISS": 8, "r²SCAN": 9}, "Huang_Rhys_factor": {"HSE06": 21.0, "DD-r²SCAN": 27.0, "HISS": 29.0, "r²SCAN": 24.0}}], "electron_capture": {"reaction": "Ge_i(+1) + e⁻ → Ge_i(0)", "centre": "attractive", "energy_released_eV": {"HSE06": 0.28, "DD-r²SCAN": 0.37, "HISS": 0.4, "r²SCAN": 0.2}, "barrier_rests_on_an_extended_curve_in": "HSE06, DD-r²SCAN, HISS and r²SCAN", "barrier_on_the_curves_eV": {"HSE06": 0.02, "DD-r²SCAN": 0.06, "HISS": 0.08, "r²SCAN": 0.0}, "Marcus's_barrier_eV": {"HSE06": 0.0}, "emitted_light_eV": {"HISS": 0.15}, "its_width_at_0_K_eV": {"HISS": 0.07}, "absorbed_light_that_frees_the_carrier_eV": {"HSE06": 0.64, "DD-r²SCAN": 0.86, "HISS": 0.9, "r²SCAN": 0.62}, "doubts_on_the_cross_section": "A value over 1.3e-13 cm² passes what s-wave scattering allows at 300 K, so it only shows that the capture is very fast.", "direct_multiphonon_cross_section_at_300_K_cm²": {"HSE06": 7.8e-13, "DD-r²SCAN": 3.2e-13, "r²SCAN": 1.6e-12}, "its_range_among_the_hybrids_in_decades": 0.4, "in_HSE06": {"coupling_eV_per_u½Å": 0.023, "coupling_taken_at": "Ge_i(0)", "Sommerfeld_factor_at_300_K": 7.4, "coefficient_at_300_K_cm³_per_s": 1.6e-05, "cross_section_cm²": {"150 K": 1.2e-12, "450 K": 5.3e-13}, "its_activation_energy_near_300_K_eV": -0.02}}, "hole_capture": {"reaction": "Ge_i(0) + h⁺ → Ge_i(+1)", "centre": "neutral", "energy_released_eV": {"HSE06": 0.86, "DD-r²SCAN": 0.78, "HISS": 1.02, "r²SCAN": 0.57}, "barrier_rests_on_an_extended_curve_in": "HSE06 and r²SCAN", "barrier_on_the_curves_eV": {"HSE06": 0.19, "DD-r²SCAN": "not found, as the level stops moving", "HISS": "not found, as the level stops moving", "r²SCAN": 0.02}, "Marcus's_barrier_eV": {"HSE06": 0.31}, "emitted_light_eV": {"HSE06": 0.5, "DD-r²SCAN": 0.29, "HISS": 0.52, "r²SCAN": 0.15}, "its_width_at_0_K_eV": {"HSE06": 0.15}, "absorbed_light_that_frees_the_carrier_eV": {"HISS": 1.27}, "direct_multiphonon_cross_section_at_300_K_cm²": {"HSE06": 1.6e-18, "r²SCAN": 1.3e-16}, "in_HSE06": {"coupling_eV_per_u½Å": 0.0044, "coupling_taken_at": "Ge_i(0)", "Sommerfeld_factor_at_300_K": 1.0, "coefficient_at_300_K_cm³_per_s": 2.5e-11, "cross_section_cm²": {"150 K": 1.2e-20, "450 K": 1e-17}, "its_activation_energy_near_300_K_eV": 0.14}}, "agreement_between_methods": {"the_level_lies": {"in the gap's upper half": "HSE06, DD-r²SCAN, HISS and r²SCAN"}, "the_lower_barrier_on_the_curves_is": {"the electron's": "HSE06", "neither, within 0.05 eV or both too high": "r²SCAN"}, "the_electron's_capture_is": {"inverted": "HSE06, DD-r²SCAN and HISS", "not inverted": "r²SCAN"}, "the_hole's_capture_is": {"inverted": "HSE06, DD-r²SCAN, HISS and r²SCAN"}, "range_of_λ_among_the_hybrids_as_percent_of_its_mean": 30}, "atoms_in_HSE06": {"orbital_that_takes_the_carrier": "By Löwdin's projections at x = 0.4 and one k-point, which can make like atoms differ, it has 26% on Ge1 (mostly p), and 12% on the half of the atoms that is furthest from the defect.", "bonds_and_near_distances_that_change_most_Å_from_+1_to_0": ["Si7–Ge1 2.727 → 3.186", "Si6–Ge1 2.600 → 2.429", "Si5–Ge1 2.600 → 2.429", "Si4–Ge1 2.598 → 2.429", "Si2–Si9 2.405 → 2.347", "Si1–Si8 2.404 → 2.347"], "columns": "atom | place at x = 0, in Å from the defect's middle | move to x = 1, in Å | moments at x = 0 and 1, in μB", "nearest_atoms": ["Ge1 | 0.00 0.00 0.00 | 0.33 -0.33 -0.33 | 0.18 0.00", "Si1 | 1.25 1.72 -1.25 | -0.03 0.04 0.03 | 0.05 0.00", "Si2 | -1.72 -1.25 -1.25 | -0.04 0.04 0.03 | 0.05 0.00", "Si3 | 1.25 -1.25 1.72 | -0.03 0.03 0.04 | 0.05 0.00", "Si4 | -0.20 0.20 -2.58 | -0.02 0.02 -0.05 | 0.04 0.00", "Si5 | 2.58 0.20 0.20 | 0.05 0.02 0.02 | 0.04 0.00", "Si6 | -0.20 -2.58 0.20 | -0.02 -0.05 0.02 | 0.04 0.00", "Si7 | -1.57 1.57 1.57 | 0.06 -0.06 -0.06 | 0.03 0.00", "Si8 | -0.19 2.98 0.20 | 0.00 0.01 0.00 | 0.02 0.00", "Si9 | -2.98 0.19 0.20 | -0.01 0.00 0.00 | 0.02 0.00", "Si10 | -0.19 0.19 2.98 | 0.00 0.00 0.01 | 0.02 0.00", "Si11 | -2.95 2.95 2.95 | 0.05 -0.05 -0.05 | 0.03 0.00"]}, "curves_in_HSE06": {"columns": "x | Q in u½Å | the cell's energy in eV above its own minimum, of Ge_i(+1) | of Ge_i(0). Brackets mark a point that the curve leaves out, as one charge's electrons are changing their state there or before it, and a dash one that wasn't obtained.", "points": ["-1.76 | -8.87 | (2.643) | –", "-1.58 | -7.99 | (1.806) | –", "-1.05 | -5.33 | (0.466) | (0.726)", "-0.53 | -2.66 | 0.125 | (0.416)", "0.00 | 0.00 | 0.000 | (0.184)", "0.20 | 1.01 | 0.016 | 0.124", "0.40 | 2.02 | 0.061 | 0.075", "0.60 | 3.03 | 0.133 | 0.036", "0.80 | 4.04 | 0.233 | 0.010", "1.00 | 5.05 | 0.356 | 0.000", "1.53 | 7.71 | (0.596) | 0.088", "2.06 | 10.38 | – | 0.404", "2.58 | 13.04 | – | 1.002", "3.11 | 15.71 | – | 1.982"]}, "host_crystal": {"primitive_cell_Å": ["0.0000 2.7221 -2.7221", "-2.7221 -2.7221 0.0000", "0.0000 2.7221 2.7221"], "supercell_matrix": [[-3, -6, -3], [-3, 0, 3], [-3, 0, -3]], "nearest_image_Å": 16.3, "means_over_directions_in_HSE06": {"optical_permittivity": 11.22, "static_permittivity": 11.2}, "masses_of_one_band_and_valley_in_HSE06": {"electron": {"density_of_states": 0.32, "harmonic_mean": 0.26}, "hole": {"density_of_states": 0.57, "harmonic_mean": 0.22}}}, "notes_on_the_results": {"notes_with_values_in_HSE06_unless_they_name_another_method": ["Ge_i(+1) is never the lowest charge (a negative U), by at least 0.20 eV: +2 and 0 are equal at 0.61 eV from the valence band's edge.", "This Ge_i(0) lies 0.45 eV above the lowest that was found at that charge, and so is metastable. The level between the two charges' lowest states is at 0.41 eV from the valence band's edge.", "In DD-r²SCAN and HISS the level stops moving along the line before it reaches the valence band. An excited state, which an extended curve may follow, or other motions could still take it there, so this doesn't show that holes are captured slowly.", "In DD-r²SCAN and HISS the carrier changes its orbital on the defect between the minima. The curves keep to one orbital, so barriers beyond that change are less sure.", "In DD-r²SCAN, HISS and r²SCAN an atom moves by over 0.6 Å, so one straight vibration describes the change only roughly.", "In HISS an atom ended over 0.25 Å from its start, so the values are for another structure than HSE06's."]}, "run_times": ["HSE06 relaxation and search for lower electronic states in our DFT code, 4 runs (217 atoms): 26 to 55 s each on one H100.", "HSE06 in our DFT code: both charges' relaxations, the points of both curves, and the searches for lower electronic states (217 atoms): 311 s on one H100.", "HSE06 relaxation of the perfect supercell, and band edges in the primitive cell, in our DFT code (216 atoms): 23 s on one H200.", "HSE06 electron–phonon couplings with the band edges in our DFT code (217 atoms): 217 s on one H100.", "DD-r²SCAN in our DFT code: both charges' relaxations, the points of both curves, and the searches for lower electronic states (217 atoms): 742 s on one H100.", "DD-r²SCAN relaxation of the perfect supercell, and band edges in the primitive cell, in our DFT code (216 atoms): 19 s on one H200.", "HISS in our DFT code: both charges' relaxations, the points of both curves, and the searches for lower electronic states (217 atoms): 424 s on one H100.", "HISS relaxation of the perfect supercell, and band edges in the primitive cell, in our DFT code (216 atoms): 29 s on one H100.", "r²SCAN in our DFT code: both charges' relaxations, the points of both curves, and the searches for lower electronic states (217 atoms): 4,236 s on 32 vCPUs (AMD EPYC 9755).", "r²SCAN relaxation of the perfect supercell, and band edges in the primitive cell, in our DFT code (216 atoms): 34 s on 32 vCPUs (AMD EPYC)."]}